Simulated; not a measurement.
{"formula": "Sr2Ta2O7", "space_group": "Cmc2_1", "property": "Seebeck coefficient against doping and temperature", "of": {"carriers": "electrons"}, "method": {"name": "Boltzmann equation at a constant relaxation time, on r²SCAN's bands with spin–orbit coupling", "program": "The DFT code and BoltzTraP2 26.3.1", "known_error": "In our only tests with gaps over 1 eV in r²SCAN, on three oxides and TiCoSb, whose gaps reach 2.2 eV, it fell short of all 14 measured coefficients, typically by a third. Our checks add no k-points between the lines that a note describes, so a value can occasionally be off by several times what they show, above all where many bands cross near an edge, as in a supercell."}, "notes": ["Each mass is that of one parabolic band with as many electrons and the same conductivity or Seebeck coefficient.", "While one sign of carrier conducts, the coefficient depends on how the relaxation time changes with energy, and not on its length. The second set of values has scattering in proportion to the density of states, which in doped crystals missed measurements by more, nearly always falling short, and sometimes had the wrong sign.", "Doping only moves the Fermi level in the static crystal's bands, which is crude at 10²¹ per cm³. Phonon drag and polarons are left out, and whether the crystal can be so doped or so heated isn't calculated.", "The remaining notes are on the crystal's structure and ground state.", "In a wide-gap oxide of Ti, V, Nb, Ta, Mo or W, the gap in r²SCAN is typically 0 to 15% below the measured edge of absorption, by our tests."], "caution": "Some of these results are doubtful; see the notes after them.", "values": {"net_doping_per_cm3": [1e+18, 1e+19, 1e+20, 1e+21], "seebeck_coefficient_microvolt_per_K": {"300 K": [-504, -308, -130, -37], "600 K": [-592, -394, -204, -80], "900 K": [-653, -455, -263, -117]}, "seebeck_coefficient_with_scattering_by_density_of_states_microvolt_per_K": {"300 K": [-446, -252, -92, 4], "600 K": [-539, -342, -154, -20], "900 K": [-592, -395, -202, -58]}, "seebeck_coefficient_by_axis_microvolt_per_K": {"a": {"300 K": [-514, -319, -139, -37], "600 K": [-602, -404, -212, -83], "900 K": [-662, -464, -271, -121]}, "b": {"300 K": [-438, -239, -39, -75], "600 K": [-497, -298, -98, -62], "900 K": [-548, -349, -154, -67]}, "c": {"300 K": [-496, -301, -120, -39], "600 K": [-576, -378, -186, -61], "900 K": [-631, -433, -240, -95]}}, "conductivity_over_relaxation_time_1e18_per_ohm_m_s": {"300 K": [0.028, 0.27, 2.5, 14], "600 K": [0.022, 0.22, 2.1, 14], "900 K": [0.019, 0.18, 1.8, 13]}, "conductivity_over_relaxation_time_by_axis_1e18_per_ohm_m_s": {"a": {"300 K": [0.059, 0.58, 5.6, 35], "600 K": [0.051, 0.51, 4.9, 35], "900 K": [0.045, 0.44, 4.3, 34]}, "b": {"300 K": [0.0078, 0.073, 0.39, 0.18], "600 K": [0.0033, 0.032, 0.21, 0.28], "900 K": [0.0017, 0.017, 0.13, 0.32]}, "c": {"300 K": [0.017, 0.16, 1.4, 6.0], "600 K": [0.012, 0.12, 1.1, 5.7], "900 K": [0.0094, 0.093, 0.87, 5.4]}}, "fermi_level_above_the_conduction_band_bottom_eV": {"300 K": [-0.09, -0.03, 0.06, 0.27], "600 K": [-0.24, -0.11, 0.02, 0.25], "900 K": [-0.41, -0.23, -0.04, 0.22]}, "conductivity_mass_in_electron_masses": {"300 K": [1.0, 1.0, 1.1, 2.0], "600 K": [1.3, 1.3, 1.4, 2.1], "900 K": [1.5, 1.5, 1.6, 2.1]}, "seebeck_mass_in_electron_masses": {"300 K": [1.1, 1.1, 1.1, 1.2], "600 K": [1.1, 1.1, 1.1, 1.4], "900 K": [1.1, 1.1, 1.2, 1.5]}, "highest_power_factor_over_relaxation_time_1e10_W_per_m_K2_s": {"300 K": 4.3, "600 K": 9.0, "900 K": 18}, "doping_at_that_power_factor_per_cm3": {"300 K": 7e+19, "600 K": 2e+20, "900 K": 1e+21}, "seebeck_coefficient_at_that_power_factor_microvolt_per_K": {"300 K": -154, "600 K": -161, "900 K": -117}, "gap_of_these_bands_eV": 3.46}, "structure": {"cell": {"a": 3.959, "b": 27.291, "c": 5.7}, "sites": [["Sr", "4a", 0, 0.0533, 0], ["Sr", "4a", 0, 0.2133, 0.4835], ["Ta", "4a", 0, 0.3402, 0.4918], ["Ta", "4a", 0, 0.4449, 0.9975], ["O", "4a", 0, 0.0471, 0.501], ["O", "4a", 0, 0.1494, 0.9979], ["O", "4a", 0, 0.292, 0.7231], ["O", "4a", 0, 0.2954, 0.2468], ["O", "4a", 0, 0.3985, 0.7515], ["O", "4a", 0, 0.403, 0.267], ["O", "4a", 0, 0.4978, 0.7411]], "relaxed_in": "r²SCAN", "starting_structure": "a calculated one from the Materials Project"}, "ground_state": {"method": "r²SCAN", "program": "dft", "energy_above_hull_meV_per_atom": 0, "magnetic_order": "none"}, "notes_on_the_results": {"notes": ["The bands have a gap of 3.46 eV, against a gap of 3.50 eV without spin–orbit coupling.", "The sums count the calculated bands' states within 1.2 eV of the band edges, with BoltzTraP2's limit on the Fermi function's argument (fd._FD_XMAX) set to 60. For the second set, our script finds the mean squared velocity at each energy in bins of 0.005 meV, on up to eight randomly shifted k-meshes.", "BoltzTraP2 interpolated the bands from 548 k-points that symmetry leaves distinct, and misses further points near the edges by about 1 meV. The crystal's lattice planes lie up to 13.6 Å apart, so each k-point near a band edge was put on a line of 16 across the zone, at right angles to those planes. As a check, the sums were repeated with lines of half as many, and with a Fourier series that is smoother from one line to the next, each time with other random shifts. That changes the given tables of Seebeck coefficients and conductivities by 1% or less, with a coefficient's size taken as at least 86 μV/K and at most 500.", "The values without an axis are for grains of all orientations side by side. It can conduct under 5% as well along b as it does at best, so the coefficient there is of little use.", "The highest power factor is sought among the dopings of 10¹⁷ to 10²¹ per cm³ that give the coefficient the carriers' own sign, and leave the Fermi level within 0.5 eV of the gap. At 900 K it is still rising at one of those limits."]}, "run_times": {"this_property": ["r²SCAN+SOC single point with band energies, 5 runs (22 atoms, 40 k-points): from 85 s (bands at 13 k-points) to 11 min (bands at 215 k-points) on 16 vCPUs, summing to 27 min.", "BoltzTraP2, band interpolation and Boltzmann transport, 3 runs (22 atoms, 38 bands): from 42 s to 62 s (both of those: 548 irreducible k-points) on 4 vCPUs (AMD EPYC), summing to 2.5 min.", "Together these used 7.4 vCPU-hours."]}}